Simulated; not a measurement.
{"formula": "Fe2CoSi", "space_group": "F-43m", "property": "relaxed structure and ground state", "method": {"name": "B3LYP", "program": "dft", "in_general": "The crystal is relaxed with density functional theory in a plane-wave PAW code, using B3LYP, a hybrid functional that was fitted to molecules, with a fifth of exact exchange, with spin. DFT starts from a learned potential's guess (PET-MAD or PET-OMat) where that lies near the starting structure, and from the starting structure too where the guess goes far. A few collinear magnetic orders are tried wherever a moment survives, and the relaxation keeps the starting symmetry unless such an order lowers it. All this is at 0 K, for perfectly ordered crystals, without zero-point energy, spin–orbit coupling, a Hubbard U or long-range dispersion forces. Here r²SCAN relaxes each crystal first and searches its magnetic orders. B3LYP then relaxes it again on a coarser k-mesh, and its energy is corrected to the usual mesh by the change that r²SCAN shows between the two. In HSE06, where we tested it, that leaves an error of about 2 meV per atom in an insulator, and up to 20 in a metal. Where both functionals give a crystal no moments and a gap of over 0.15 eV, and r²SCAN shows that the coarser mesh displaces its structure, that is corrected in the same way.", "caveats": ["In a magnetic alloy or element, B3LYP has several states of the d orbitals, and one of lower symmetry may lie below this one. In our tests in HSE06 one did in four of eight such metals, by 0.04 to 0.21 eV per atom. Opposed spins can themselves lower the symmetry and reach such a state, so the difference between the two orders may be off by as much.", "The hcp Co that was compared keeps the crystal's symmetry. In our tests in HSE06, a state of its d orbitals with lower symmetry lay up to 0.11 eV per atom below that, though still above fcc Co."]}, "notes": ["In a magnetic alloy or element, B3LYP has several states of the d orbitals, and one of lower symmetry may lie below this one. In our tests in HSE06 one did in four of eight such metals, by 0.04 to 0.21 eV per atom. Opposed spins can themselves lower the symmetry and reach such a state, so the difference between the two orders may be off by as much.", "B3LYP began from r²SCAN's result, and ran on a coarser k-mesh. Its energy is corrected to the usual mesh by the change that r²SCAN shows between the two, which in a metal leaves it uncertain by 5 to 20 meV per atom.", "The hcp Co that was compared keeps the crystal's symmetry. In our tests in HSE06, a state of its d orbitals with lower symmetry lay up to 0.11 eV per atom below that, though still above fcc Co."], "structure": {"cell": {"a": 5.757}, "sites": [["Fe", "4a", 0, 0, 0], ["Fe", "4c", 0.25, 0.25, 0.25], ["Co", "4b", 0.5, 0.5, 0.5], ["Si", "4d", 0.75, 0.75, 0.75]], "relaxed_in": "B3LYP", "starting_structure": "a calculated one from the Materials Project", "before_relaxation": {"space_group": "F-43m", "cell": {"a": 5.559}, "sites": [["Fe", "4a", 0, 0, 0], ["Fe", "4c", 0.25, 0.25, 0.25], ["Co", "4b", 0.5, 0.5, 0.5], ["Si", "4d", 0.75, 0.75, 0.75]]}}, "values": {"volume_Å3_per_atom": 11.92, "density_g_per_cm3": 6.92, "formation_energy_eV_per_atom": -0.091, "band_gap_eV": 0.0, "magnetic_order": "antiferromagnetic", "net_spin_moment_μB_per_formula_unit": 0.0, "largest_atomic_spin_moment_μB": 2.97}, "notes_on_the_results": {"notes": ["Relaxed Fe₂CoSi: space group F-43m, 4 atoms in the primitive cell, 11.92 Å³ per atom, 6.92 g/cm³", "Neighbours: Fe1 has 4 Fe at 2.49 Å, 4 Si at 2.49 Å and 6 Co at 2.88 Å. Fe2 has 4 Co at 2.49 Å, 4 Fe at 2.49 Å and 6 Si at 2.88 Å. Co has 10 Fe (4 at 2.49 and 6 at 2.88 Å) and 4 Si at 2.49 Å. Si has 10 Fe (4 at 2.49 and 6 at 2.88 Å) and 4 Co at 2.49 Å.", "Formation energy: −0.091 eV per atom, from ferromagnetic bcc Fe (space group Im-3m), ferromagnetic fcc Co (space group Fm-3m; B3LYP puts this form 191 meV per atom lower than hcp Co) and Si (space group Fd-3m).", "Magnetism: undecided, since B3LYP can't rank its best parallel and opposed orders. The results here are for the one that is antiferromagnetic, with no net moment. Spins are opposed in 1/4 of the Co–Fe2 pairs at 2.49 Å and in 1/4 of the Fe1–Fe2 pairs at 2.49 Å. The moments within atomic spheres, whose radii are about 0.4 of each atom's shortest bond and so grow with it, are Fe1 ±2.48, Fe2 ±2.97, Co ±1.57 μB. r²SCAN searched the magnetic orders from 17 collinear starts, and its best with opposed spins was then relaxed in B3LYP, as were parallel spins. In B3LYP it lies 2.5 meV per Fe or Co atom below them, give or take 27 on these k-meshes, which is too little to rank them. The order that can't be ranked against this one has a net moment. In r²SCAN itself, the best order with opposed spins lies 127 meV per Fe or Co atom above parallel spins.", "This order strains the crystal by up to 2.6% and shifts atoms by up to 0.03 Å, which is averaged out in the structure above.", "r²SCAN had relaxed the crystal to 10.78 Å³ per atom.", "Band gap (B3LYP): none, so it is a metal."]}, "run_times": {"this_calculation": ["The learned potential PET-OMat, first guess at the structure, which DFT may not use (4 atoms): 11 s on 4 vCPUs (AMD EPYC).", "r²SCAN single point, 16 runs: from 3 s (4 atoms, 9×9×9 k-mesh, light settings) to 1.8 min (16 atoms, 500 k-points, spin-polarised) on 4 vCPUs, summing to 6.5 min.", "r²SCAN single point (8 atoms, 512 k-points, spin-polarised, light settings): 3 s on one H100 GPU.", "r²SCAN relaxation, 2 runs (spin-polarised, 7 steps): 4 s (4 atoms, 1,024 k-points) and 5 s (16 atoms, 210 k-points) on one H100 GPU.", "r²SCAN relaxation (4 atoms, 17×17×17 k-mesh, spin-polarised, 6 steps): 11 s on 16 vCPUs (Intel Xeon).", "r²SCAN relaxation, 3 runs (8 atoms, spin-polarised): from 22 s (500 k-points, 5 steps) to 3.0 min (490 k-points, 7 steps) on 4 vCPUs, summing to 3.9 min.", "r²SCAN single point, 9 runs (spin-polarised): from 6 s (4 atoms, 9×9×9 k-mesh, light settings) to 6.5 min (8 atoms, 512 k-points, light settings) on 4 vCPUs, summing to 14 min.", "r²SCAN single point (8 atoms, 512 k-points, spin-polarised, light settings): 1.8 min on 16 vCPUs (Intel Xeon).", "r²SCAN single point, with its SCF unconverged (8 atoms, 512 k-points, spin-polarised, light settings): 2.8 min on 4 vCPUs (AMD EPYC 9R45).", "B3LYP single point, 6 runs (spin-polarised): from 80 s (4 atoms, 8×8×8 k-mesh) to 4.0 min (8 atoms, 256 k-points) on 16 vCPUs, summing to 17 min.", "B3LYP relaxation, 2 runs (spin-polarised): 4.1 min (4 atoms, 8×8×8 k-mesh, 5 steps) and 31 min (8 atoms, 256 k-points, 7 steps) on 16 vCPUs.", "Together these used 16 vCPU-hours and 12 s of an H100."]}}